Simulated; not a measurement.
{"material": "amorphous Al₂O₃", "defect": "Rh in place of Al", "method": "These results are calculated by density functional theory, in the hybrid HSE06 unless a key names another functional. The film is modelled by 6 periodic cells, with no surface, which were chosen from 8 for a low energy and a wide gap. First the learned potential PET-MAD-S 1.6 quenched them from the melt at about 60 K/ps, with springs to keep hot anions from pairing. r²SCAN then aged each by keeping whichever of over 100 local disturbances lowered it, and r²SCAN+rVV10 relaxed it to zero stress. Plain r²SCAN then relaxed its atoms once more. Each site is a random Al atom of a cell. The film only relaxes about the defect, and isn't melted or annealed with it, so an impurity that was there during growth may be bonded otherwise. Our plane-wave PAW DFT code relaxed each charge at fixed volume and spin, first in r²SCAN (500 eV) from distorted starts and from the neighbouring charges' structures, and then in HSE06 (450 eV) from the best of those, at the k-point (¼, ¼, ¼), with Γ too for the band edges. Spin–orbit coupling and zero-point motion are left out. Charged cells have Kumagai and Oba's correction, and vertical levels that of Gake et al., both in our own code, with the film's dielectric constants from perturbation theory in r²SCAN, at Γ in one to three of its cells.", "known_error": "In our tests, mostly on vacancies, H and main-group guests in oxides and nitrides, a site's thermodynamic level in HSE06 moved by 0.05 eV in VASP at the same structures (root mean square), by 0.2 in a cell four times as large, and by 0.2 with 60% more starts, which moved a mean of six sites by 0.1. Most hardly moved, and a few by 1 eV or more. Those starts moved HSE06's vertical levels by 0.4 eV, and formation energies in both HSE06 and r²SCAN by 0.2, apart from two sites in Si₃N₄. Where we compared them, HSE06's gaps of such cells lay from about 1.5 eV under measured ones (SiO₂ and AlN) to about 1 over (Nb₂O₅), so whether a level near an edge is in a real film's gap isn't settled.", "check_against_measurements": "In HSE06, eleven vertical levels in amorphous oxides were 0.9 eV from measured absorption, photoemission and detrapping energies (root mean square), which misses our bar of 0.6, though an absorption also has the attraction that these leave out. The error in a change was 1.2 eV, against 2.1 for predicting none. HSE06's thermodynamic levels in two silicate glasses failed against redox potentials in melts: under 80% of pairs were in order, and changes were worse than predicting none. A melt compensates each charge and these cells don't, and the errors follow the defect's charge, by about 1 eV for each unit.", "definitions": "A level is the Fermi level at which two relaxed charges are equal in energy, whatever barrier lies between them. A vertical level keeps the atoms of its first charge, and has no attraction between electron and hole. Each method's edges are its own highest filled and lowest empty levels of the same cell with nothing added. They can be tail states, and they and the film's own traps can lie on the miscoordinated atoms that a fast quench leaves. U is the level at which a charge gains an electron less that at which it loses one. It is given only at sites where every carrier is on or beside the defect, and the spin on the Rh changes in both steps with no bond between anions made or broken, so its mean needn't be the difference of the mean levels. A carrier counts as spread if under about half of it lies in a sphere of 15 atoms' volume. So small a cell can't hold a shallow, hydrogen-like state. A state with no unpaired electron is spin-restricted. Each method has its own state of each charge, which is the lowest that it found, except that one with a spread carrier has to be 0.7 eV lower to count, and one with a carrier trapped elsewhere 0.5 eV. Charges that weren't tried can be lower, as the film itself can trap further carriers. A bond is any contact within 0.45 Å of the covalent radii's sum that no third atom bridges at over 80°. Formation energies have the Fermi level at the method's own valence edge, and exchange atoms with fcc Rh and fcc Al. They leave out what the glass itself gained, where undoing the defect shows a gain. If the Rh held all the change, its formal valence would be the charge plus 3. An atom's spin or share is that in its Voronoi cell.", "charges_tried": ["+1", "0", "−1", "−2"], "site": "4 of 6", "place_angstrom": [1.79, 2.8, 6.66], "bonds_of_the_Al_that_was_there_in_r2scan": "O at 1.82, O at 1.86, O at 1.86, O at 1.86, O at 2.15 Å", "the_host_cells_atoms_by_number_of_bonds_in_r2scan": {"Al": {"4": 21, "5": 19, "6": 4}, "O": {"2": 3, "3": 55, "4": 8}}, "structure_before_relaxing_made_from_the_r2scan_host": {"lattice_angstrom": [[10.424, -0.027, -0.093], [-0.027, 10.313, 0.183], [-0.093, 0.183, 10.787]], "positions_angstrom": {"Al1": [9.85, 7.89, 7.23], "Al2": [8.38, 10.27, 3.46], "Al3": [8.18, 6.14, 5.24], "Al4": [0.93, 5.05, 7.98], "Al5": [5.69, 5.9, 3.45], "Al6": [2.08, 7.62, 9.2], "Al7": [0.08, 8.21, 1.06], "Al8": [9.79, 3.28, 1.02], "Al9": [8.71, 2.98, 4.95], "Al10": [10.12, 2.55, 9.22], "Al11": [8.47, 6.77, 2.45], "Al12": [10.08, 0.54, 0.66], "Al13": [3.24, 4.98, 10.33], "Al14": [7.33, 9.26, 1.21], "Al15": [2.07, 2.69, 1.3], "Al16": [3.7, 8.1, 3.71], "Al17": [0.57, 10.31, 8.27], "Al18": [4.55, 8.71, 7.82], "Al19": [1.11, 3.77, 4.0], "Al20": [7.0, 4.53, 1.14], "Al21": [7.27, 2.22, 7.83], "Al22": [0.56, 6.94, 4.16], "Al23": [3.09, 0.66, 7.78], "Al24": [1.94, 8.87, 6.0], "Al25": [5.42, 0.74, 9.89], "Al26": [2.8, 9.81, 0.2], "Al27": [8.32, 0.25, 6.35], "Al28": [4.83, 7.76, 10.85], "Al29": [5.78, 5.76, 9.36], "Al30": [1.36, 9.85, 2.83], "Al31": [8.49, 5.01, 8.98], "Al32": [4.83, 2.98, 2.82], "Al33": [5.96, 4.3, 5.68], "Al34": [7.58, 2.14, 2.01], "Al35": [8.29, 9.9, 9.42], "Al36": [4.92, 10.07, 2.38], "Al37": [0.58, 5.84, 0.12], "Al38": [6.44, 8.54, 5.09], "Al39": [7.16, 7.53, 7.83], "Al40": [3.32, 6.19, 6.44], "Al41": [2.79, 5.4, 2.52], "Al42": [4.75, 3.17, 8.2], "Al43": [2.83, 1.24, 3.98], "O44": [5.56, 4.17, 3.92], "O45": [1.97, 10.01, 4.57], "O46": [4.52, 1.31, 3.33], "O47": [7.72, 4.46, 5.35], "O48": [6.88, 5.97, 2.14], "O49": [10.33, 3.52, 5.09], "O50": [4.58, 10.24, 8.76], "O51": [5.96, 8.41, 6.79], "O52": [3.22, 9.2, 2.4], "O53": [8.24, 1.85, 3.64], "O54": [3.39, 2.39, 7.51], "O55": [9.81, 0.73, 9.14], "O56": [4.82, 5.53, 5.99], "O57": [9.09, 9.28, 0.43], "O58": [5.7, 8.5, 1.32], "O59": [8.51, 8.28, 8.72], "O60": [3.24, 8.37, 10.4], "O61": [0.69, 3.5, 2.28], "O62": [7.19, 5.14, 10.3], "O63": [3.4, 7.29, 7.88], "O64": [0.7, 7.7, 10.39], "O65": [2.95, 3.34, 10.73], "O66": [8.33, 1.98, 6.3], "O67": [3.35, 9.64, 6.79], "O68": [8.52, 3.22, 8.68], "O69": [0.81, 8.07, 2.81], "O70": [9.85, 5.92, 7.98], "O71": [3.28, 3.71, 2.51], "O72": [7.43, 0.41, 7.87], "O73": [9.67, 6.57, 1.18], "O74": [8.33, 7.39, 6.39], "O75": [7.07, 5.76, 8.03], "O76": [0.75, 3.31, 8.11], "O77": [4.43, 4.73, 8.86], "O78": [4.77, 5.8, 0.14], "O79": [2.07, 4.93, 6.65], "O80": [6.86, 10.19, 10.44], "O81": [9.73, 9.74, 6.96], "O82": [2.08, 0.24, 9.22], "O83": [9.32, 6.28, 3.92], "O84": [8.41, 3.87, 1.92], "O85": [2.13, 5.55, 0.95], "O86": [8.74, 1.76, 0.73], "O87": [8.11, 8.49, 2.66], "O88": [1.13, 9.77, 0.95], "O89": [5.97, 3.09, 6.9], "O90": [7.7, 9.79, 5.05], "O91": [1.84, 5.76, 9.33], "O92": [1.09, 8.53, 7.98], "O93": [2.3, 2.68, 4.87], "O94": [6.9, 0.36, 2.12], "O95": [0.58, 2.12, 0.19], "O96": [2.08, 1.26, 2.37], "O97": [9.89, 4.59, 10.34], "O98": [0.5, 7.74, 5.73], "O99": [5.18, 9.02, 3.98], "O100": [2.96, 7.53, 5.2], "O101": [1.43, 1.04, 6.93], "O102": [5.89, 2.27, 9.2], "O103": [5.72, 7.63, 9.23], "O104": [1.58, 5.5, 3.81], "O105": [10.02, 0.15, 2.51], "O106": [4.37, 0.39, 0.47], "O107": [6.69, 6.85, 4.54], "O108": [6.06, 3.04, 1.57], "O109": [4.11, 6.49, 2.99], "Rh110": [1.79, 2.8, 6.66]}}, "gap_in_hse06_ev": 5.44, "gap_in_r2scan_ev": 4.34, "levels": [{"charges": "+1/0", "above_valence_edge_in_hse06_ev": 0.97, "below_conduction_edge_in_hse06_ev": 4.46, "above_valence_edge_in_r2scan_ev": 0.43}, {"charges": "0/−1", "above_valence_edge_in_hse06_ev": 3.38, "below_conduction_edge_in_hse06_ev": 2.06, "above_valence_edge_in_r2scan_ev": 2.65}, {"charges": "−1/−2", "above_valence_edge_in_hse06_ev": 4.99, "below_conduction_edge_in_hse06_ev": 0.45, "above_valence_edge_in_r2scan_ev": 4.12}], "vertical_levels": [{"from_charge": "+1", "to_charge": "0", "above_valence_edge_in_hse06_ev": 2.09, "below_conduction_edge_in_hse06_ev": 3.34}, {"from_charge": "0", "to_charge": "+1", "above_valence_edge_in_hse06_ev": -0.01, "below_conduction_edge_in_hse06_ev": 5.45, "notes_on_hse06": ["Here it lies within the valence band."]}, {"from_charge": "0", "to_charge": "−1", "above_valence_edge_in_hse06_ev": 5.4, "below_conduction_edge_in_hse06_ev": 0.04}, {"from_charge": "−1", "to_charge": "0", "above_valence_edge_in_hse06_ev": 1.48, "below_conduction_edge_in_hse06_ev": 3.96}, {"from_charge": "−1", "to_charge": "−2", "above_valence_edge_in_hse06_ev": 6.49, "below_conduction_edge_in_hse06_ev": -1.06, "notes_on_hse06": ["Here it lies within the conduction band."]}, {"from_charge": "−2", "to_charge": "−1", "above_valence_edge_in_hse06_ev": 3.43, "below_conduction_edge_in_hse06_ev": 2.01}], "u_by_charge_in_hse06_ev": {"0": 2.4, "−1": 1.61}, "states_in_hse06": [{"charge": "+1", "unpaired_electrons": 1, "carriers": "on or beside the defect", "lowest_of_the_charges_tried_at_fermi_levels": "below 0.97 eV", "formation_energy_in_r2scan_ev": 6.01, "correction_included_in_hse06_ev": 0.4, "bonds_of_the_added_Rh": "O at 1.86, O at 1.96, O at 1.99, O at 2.01, O at 2.10, O at 2.13 Å", "atoms_with_most_spin": [{"atom": "Rh110", "spin": 0.59}, {"atom": "O101", "spin": 0.27, "from_the_added_atom_angstrom": 1.9, "bonds": "Al at 1.84, Rh at 1.86, Al at 1.98 Å"}], "unpaired_electrons_tried_in_either_method": [1, 3, 5], "starts": {"HSE06": 1, "r²SCAN": 12}, "largest_force_ev_per_angstrom": 0.014, "relaxed_positions_of_atoms_that_moved_over_0.15_angstrom": {"O49": [10.48, 3.39, 5.13], "O93": [2.43, 2.68, 4.75], "Rh110": [1.66, 2.91, 6.54]}}, {"charge": "0", "unpaired_electrons": 0, "carriers": "on or beside the defect", "lowest_of_the_charges_tried_at_fermi_levels": "above 0.97 eV and below 3.38 eV", "formation_energy_in_r2scan_ev": 6.44, "bonds_of_the_added_Rh": "O at 1.99, O at 2.00, O at 2.01, O at 2.02, O at 2.17, O at 2.18 Å", "unpaired_electrons_tried_in_either_method": [0, 2, 4], "starts": {"HSE06": 1, "r²SCAN": 11}, "largest_force_ev_per_angstrom": 0.037, "relaxed_positions_of_atoms_that_moved_over_0.15_angstrom": {"O49": [10.44, 3.4, 5.12], "O76": [0.75, 3.33, 8.28], "O79": [1.97, 5.06, 6.63], "O93": [2.44, 2.68, 4.71], "Rh110": [1.66, 2.91, 6.55]}}, {"charge": "−1", "unpaired_electrons": 1, "carriers": "on or beside the defect", "lowest_of_the_charges_tried_at_fermi_levels": "above 3.38 eV and below 4.99 eV", "formation_energy_in_r2scan_ev": 9.1, "correction_included_in_hse06_ev": 0.05, "bonds_of_the_added_Rh": "O at 2.02, O at 2.04, O at 2.12, O at 2.22, O at 2.39, O at 2.52 Å", "atoms_with_most_spin": [{"atom": "Rh110", "spin": 0.83}], "other_minima": [{"uncorrected_energy_over_this_in_hse06_ev": 0.73, "unpaired_electrons": 3}], "unpaired_electrons_tried_in_either_method": [1, 3], "starts": {"HSE06": 2, "r²SCAN": 14}, "largest_force_ev_per_angstrom": 0.014, "relaxed_positions_of_atoms_that_moved_over_0.15_angstrom": {"Al17": [0.56, 10.22, 8.38], "Al22": [0.75, 7.06, 4.31], "Al24": [1.87, 9.24, 5.98], "Al40": [3.21, 6.36, 6.39], "Al43": [2.9, 1.3, 3.79], "O45": [2.05, 10.12, 4.43], "O56": [4.71, 5.64, 5.93], "O67": [3.49, 9.59, 6.69], "O71": [3.37, 3.74, 2.39], "O79": [1.8, 5.36, 6.57], "O81": [9.58, 9.76, 7.18], "O83": [9.44, 6.34, 4.03], "O92": [0.95, 8.45, 8.19], "O93": [2.38, 2.73, 4.6], "O96": [2.16, 1.26, 2.2], "O98": [0.45, 8.05, 5.76], "O100": [2.75, 7.6, 5.06], "O101": [1.46, 0.49, 6.79], "Rh110": [1.56, 2.85, 6.45]}}, {"charge": "−2", "unpaired_electrons": 2, "carriers": "on or beside the defect", "lowest_of_the_charges_tried_at_fermi_levels": "above 4.99 eV", "formation_energy_in_r2scan_ev": 13.22, "correction_included_in_hse06_ev": 0.58, "bonds_of_the_added_Rh": "O at 2.16, O at 2.17, O at 2.29, O at 2.41 Å", "atoms_with_most_spin": [{"atom": "Rh110", "spin": 1.7}], "other_minima": [{"uncorrected_energy_over_this_in_hse06_ev": 0.09, "unpaired_electrons": 0}], "unpaired_electrons_tried_in_either_method": [0, 2, 4], "starts": {"HSE06": 2, "r²SCAN": 13}, "largest_force_ev_per_angstrom": 0.022, "relaxed_positions_of_atoms_that_moved_over_0.15_angstrom": {"Al11": [8.54, 6.81, 2.57], "Al17": [0.57, 10.21, 8.39], "Al22": [0.76, 7.07, 4.32], "Al24": [1.9, 9.27, 5.96], "Al33": [5.86, 4.43, 5.74], "Al40": [3.19, 6.39, 6.38], "Al43": [2.88, 1.35, 3.76], "O45": [2.05, 10.17, 4.42], "O49": [10.14, 3.63, 4.8], "O54": [3.45, 2.19, 7.57], "O56": [4.69, 5.68, 5.92], "O67": [3.53, 9.58, 6.68], "O71": [3.43, 3.78, 2.28], "O76": [0.69, 3.37, 8.34], "O79": [1.74, 5.48, 6.54], "O81": [9.58, 9.76, 7.19], "O83": [9.44, 6.39, 4.04], "O92": [0.94, 8.44, 8.21], "O93": [2.42, 2.83, 4.45], "O96": [2.17, 1.26, 2.15], "O98": [0.46, 8.09, 5.76], "O100": [2.76, 7.64, 5.05], "O101": [1.49, 0.45, 6.8], "Rh110": [1.56, 2.83, 6.44]}}]}